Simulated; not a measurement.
{"formula": "Ti2Be17", "space_group": "R-3m", "property": "Seebeck coefficient against doping and temperature", "of": {"carriers": "holes"}, "method": {"name": "Boltzmann equation at a constant relaxation time, on r²SCAN's bands with spin–orbit coupling", "program": "The DFT code and BoltzTraP2 26.3.1", "known_error": "In our tests on six undoped semimetals at 300 K, it had the wrong sign in four, and missed the measured coefficients by 9 to 177 μV/K. In later tests with the DFT code on ScAs and WSi₂, whose bands overlap by over 1 eV, it had the right signs, and missed their small coefficients by up to 7 μV/K. Our only test on a doped crystal whose bands overlap by over 0.1 eV in r²SCAN was Cu₃SbSe₄, which is really a semiconductor, and there it missed measured coefficients by up to 340 μV/K."}, "notes": ["Each mass is that of one parabolic band with as many holes and the same conductivity or Seebeck coefficient. Those are of the holes alone, and count the undoped crystal's own among them.", "The values without an axis are for grains of all orientations side by side.", "While one sign of carrier conducts, the coefficient depends on how the relaxation time changes with energy, and not on its length. The second set of values has scattering in proportion to the density of states, which in doped crystals missed measurements by more, nearly always falling short, and sometimes had the wrong sign. Among undoped semimetals it had the measured sign in CoSi, NbP, NbAs, TaAs and ScAs, but on r²SCAN's bands not in Fe₂VAl.", "Doping only moves the Fermi level in the static crystal's bands, which is crude at 10²¹ per cm³. Phonon drag and polarons are left out, and whether the crystal can be so doped or so heated isn't calculated."], "caution": "Some of these results are doubtful; see the notes after them.", "structure": {"cell": {"a": 7.332, "c": 10.73}, "sites": [["Ti", "6c", 0, 0, 0.3362], ["Be", "6c", 0, 0, 0.0988], ["Be", "9d", 0.5, 0, 0.5], ["Be", "18f", 0.2951, 0, 0], ["Be", "18h", 0.1645, 0.8355, 0.4889]], "relaxed_in": "r²SCAN", "starting_structure": "a calculated one from the Materials Project"}, "values": {"seebeck_coefficient_microvolt_per_K": null}, "ground_state": {"method": "r²SCAN", "program": "dft", "energy_above_hull_meV_per_atom": 0, "magnetic_order": "none"}, "notes_on_the_results": {"notes": ["The interpolation misses further points by about 13 meV, which is more than our check allows. So the figures are only a guide, and aren't counted as this crystal's values.", "The undoped crystal's own electrons and holes change the coefficient by 10 μV/K or more up to 10²¹ per cm³ at 300 K, up to 10²¹ at 600 K and up to 10²¹ at 900 K, and the second set's often at heavier doping and lower temperature too. Those values hang on the overlap, and on giving electrons and holes the same relaxation time.", "The bands have an overlap of 1.00 eV, against an overlap of 0.97 eV without spin–orbit coupling. A narrow gap or an overlap can change much with the method, and these results with it.", "Within 0.3 eV of their top, the valence bands have maxima at the zone-boundary point k = (0, 0.5, 1) (3 valleys). Here k is in the reciprocal axes of the conventional cell. Valleys with a barrier of under 15 meV between them count as one.", "BoltzTraP2 interpolated the bands from 744 k-points that symmetry leaves distinct, and misses further points in and around the overlap by about 13 meV.", "If the real crystal has a gap, even HSE06 may leave it too narrow or closed, since the structure was relaxed without one, which can move the bonds that set it.", "The undoped values hang on the overlap, and the coefficient above all on the assumption that electrons and holes have the same relaxation time.", "The highest power factor is sought among the dopings of 10¹⁷ to 10²¹ per cm³ that give the coefficient the carriers' own sign, and leave the Fermi level within 0.5 eV of the overlap. At 900 K it is still rising at one of those limits. At 300, 600 and 900 K its coefficient is under 100 μV/K in size, so the carriers' own conduction of heat would leave a poor thermoelectric."]}, "run_times": {"this_property": ["r²SCAN+SOC single point with band energies, 4 runs (19 atoms, 400 k-points): from 13 s (bands at 35 k-points) to 39 s (bands at 263 k-points) on 16 vCPUs (AMD EPYC), summing to 1.8 min.", "BoltzTraP2, band interpolation and Boltzmann transport (19 atoms, 11 bands, 744 irreducible k-points): 26 s on 4 vCPUs (AMD EPYC).", "BoltzTraP2, band interpolation and search for valleys (19 atoms, 11 bands, 744 irreducible k-points): 22 s on 4 vCPUs (AMD EPYC).", "Together these used 31 vCPU-minutes."]}}